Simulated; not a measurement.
{"formula": "CsCe2CuSeS3", "space_group": "Cmcm", "property": "Bader charges", "method": {"name": "r²SCAN+rVV10, with Bader's analysis of the density", "program": "our DFT code", "known_error": "In our tests on over 100 crystals, our DFT code's and VASP's mean charges of an element differed by 0.01 e in the median, and by about 0.3 e at most, in perchlorates, where our DFT code's match a calculation with all the electrons."}, "notes": ["Sites are numbered by element in the order of the structure's list, and are given only where an element's atoms differ by 0.05 e or more.", "A Bader charge is not an oxidation state: in a salt it's usually smaller, and in an alloy it also counts how the atoms share the space.", "Our own script averages the atoms' charges, and gives any maximum of the density on a bond between two like atoms of a non-metal or metalloid to those atoms.", "The remaining notes are on the crystal's structure and ground state.", "r²SCAN leaves the 4f electron of trivalent Ce at the Fermi level, which can make an insulator a metal. A partly filled 4f shell has several states in r²SCAN, and a calculation can end in one that is up to 0.1 eV per atom above the lowest.", "Beside the open 4f shell of trivalent Ce, Eu or Yb, the gap in r²SCAN+rVV10 usually opens at the 4f levels, and was 4 to 8 times too narrow in our tests on five oxides.", "r²SCAN+rVV10 can choose the wrong magnetic order, or give one to a crystal that really has none."], "caution": "The crystal's structure or ground state is in some doubt; see the notes after the results.", "structure": {"cell": {"a": 4.181, "b": 14.632, "c": 14.129}, "sites": [["Cs", "4c", 0, 0.0999, 0.25], ["Ce", "8f", 0, 0.3609, 0.0611], ["Cu", "4c", 0, 0.8287, 0.25], ["Se", "4a", 0, 0, 0], ["S", "4c", 0, 0.4114, 0.25], ["S", "8f", 0, 0.2586, 0.6119]], "relaxed_in": "r²SCAN+rVV10", "starting_structure": "a calculated one from the Open Quantum Materials Database"}, "values": {"mean_charges_e": {"Cs": 0.79, "Ce": 1.83, "Cu": 0.47, "Se": -1.3, "S": -1.21}, "charges_of_unlike_sites_e": {"S1": -1.16, "S2": -1.23}, "mean_basin_volumes_Å3": {"Cs": 35.0, "Ce": 20.7, "Cu": 14.2, "Se": 39.2, "S": 28.8}}, "ground_state": {"method": "r²SCAN+rVV10", "program": "our DFT code", "energy_above_hull_meV_per_atom": 0, "magnetic_order": "antiferromagnetic", "kind_of_order_is_decided_in_this_method": false}, "notes_on_the_results": {"notes": ["The remaining notes are on the crystal's structure and ground state.", "The magnetic order is undecided, since the lowest states are too close to rank with confidence.", "The gap depends on the order: in r²SCAN+rVV10 and on the same k-points, another state, with a net moment of 2.0 μB per formula unit, has a gap that is 0.13 eV narrower."]}, "run_times": {"this_property": ["Our DFT code, r²SCAN+rVV10 single point with Bader charges (16 atoms, 96 k-points, spin-polarised): 4.2 min on 16 vCPUs (Intel Xeon)."]}}